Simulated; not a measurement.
{"formula": "SrLa2SnO", "space_group": "P4/mmm", "property": "relaxed structure and formation energy", "method": {"name": "r²SCAN+rVV10", "program": "dft"}, "notes": ["A learned potential took the relaxation's first steps, and DFT finished it. No distortion of lower symmetry was looked for, except any that an order of spins or orbitals brings, so the crystal may be unstable against one.", "The values with spin–orbit coupling rest on a further run, with no atom moved. All the others leave it out.", "The hull is built from a list of measured and predicted phases of these elements, in the same method. Most of those were relaxed by a learned potential and then loosely by DFT, which in a few left the potential's cell as it was.", "The states at the Fermi level are averaged over about 0.1 eV.", "Our list of phases has no other structure of this formula, so none was compared."], "structure": {"cell": {"a": 5.035, "c": 5.105}, "sites": [["Sr", "1a", 0, 0, 0], ["La", "2e", 0, 0.5, 0.5], ["Sn", "1c", 0.5, 0.5, 0], ["O", "1b", 0, 0, 0.5]], "relaxed_in": "r²SCAN+rVV10", "before_relaxation": {"source": "a calculated one from the Alexandria database", "space_group": "P4/mmm", "cell": {"a": 5.061, "c": 5.164}, "sites": [["Sr", "1a", 0, 0, 0], ["La", "2e", 0, 0.5, 0.5], ["Sn", "1c", 0.5, 0.5, 0], ["O", "1b", 0, 0, 0.5]]}}, "values": {"formation_energy_eV_per_atom": -1.665, "energy_above_hull_meV_per_atom": 65, "cohesive_energy_eV_per_atom": 5.01, "band_gap_eV": 0.0, "states_at_fermi_level_per_eV_per_atom": 0.67, "unenhanced_sommerfeld_coefficient_mJ_per_K2_per_mol_of_atoms": 1.59, "density_g_per_cm3": 6.42, "volume_Å3_per_atom": 25.88, "magnetic_order": "none", "formation_energy_with_spin_orbit_eV_per_atom": -1.665, "band_gap_with_spin_orbit_eV": 0.0, "states_at_fermi_level_with_spin_orbit_per_eV_per_atom": 0.67, "dimensions_of_bonding": 3, "is_polar": false, "nearest_neighbours_Å": {"La–O": 2.52, "Sr–O": 2.55, "Sr–Sn": 3.56}, "neighbours": {"Sr": "2 O at 2.55 Å (180° apart) and 4 Sn at 3.56 Å", "La": "2 O at 2.52 Å (180° apart), 4 La at 3.56 Å, 4 Sr at 3.58 Å and 4 Sn at 3.58 Å", "Sn": "4 Sr at 3.56 Å and 8 La at 3.58 Å [cuboctahedron]", "O": "4 La at 2.52 Å and 2 Sr at 2.55 Å [OLa₄Sr₂ octahedron]"}, "lowest_mixture_of_other_formulas": [{"formula": "La3SnO", "space_group": "Pm-3m", "share_of_atoms": 0.667, "formation_energy_eV_per_atom": -1.724, "structure_is_from": "Alexandria"}, {"formula": "Sr3SnO", "space_group": "Pm-3m", "share_of_atoms": 0.333, "formation_energy_eV_per_atom": -1.744, "structure_is_from": "the Materials Project"}], "energy_above_that_mixture_meV_per_atom": 65}, "notes_on_the_results": {"notes": ["The formation energy is relative to fcc Sr (ferromagnetic in r²SCAN+rVV10, unlike the real metal; the moments lower that metal by about 8 meV per Sr atom), double hcp La, grey Sn and O₂ molecules.", "No lower state came from starting with parallel or opposed spins."], "on_the_method": {"known_error": "On compounds with a large volume per atom in our tests, it missed measured formation enthalpies by 0.06 eV per atom and volumes by 1.7% on average. Its competing phases and elements may have used any of our builds. Put on one zero, their energies agreed within 0.13 meV per atom in nine of ten, but about one magnetic run in fifty ended in another state."}}, "run_times": {"relaxation_and_ground_state": ["The learned potential PET-MAD, first guess at the structure, which DFT may not use (5 atoms): 14 s on 4 vCPUs (AMD EPYC).", "r²SCAN+rVV10 single point, 10 runs: from 8 s (5 atoms, 250 k-points, light settings) to 18 s (5 atoms, 250 k-points, spin-polarised, light settings) on 4 vCPUs (AMD EPYC), summing to 2.2 min.", "r²SCAN+rVV10 single point, 2 runs (10 atoms, spin-polarised, light settings): 7 s (128 k-points) and 8 s (5×5×5 k-mesh) on 16 vCPUs (AMD EPYC).", "r²SCAN+rVV10 relaxation (5 atoms, 288 k-points, 5 steps): 14 s on 4 vCPUs (AMD EPYC).", "r²SCAN+rVV10 single point with band energies (5 atoms, 320 k-points, bands at 168 k-points): 10 s on 4 vCPUs (AMD EPYC).", "r²SCAN+rVV10 single point with density of states (5 atoms, 128 k-points, 1,024-point k-mesh for the density of states): 9 s on 4 vCPUs (AMD EPYC).", "r²SCAN+rVV10+SOC single point with density of states (5 atoms, 128 k-points, 1,024-point k-mesh for the density of states): 17 s on 16 vCPUs (AMD EPYC).", "Together these used 21 vCPU-minutes."]}}